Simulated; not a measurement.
{"formula": "LiYbBO3", "space_group": "P2_1/c", "property": "Bader charges", "method": {"name": "r²SCAN, with Bader's analysis of the density", "program": "our DFT code", "known_error": "In our tests on over 100 crystals, our DFT code's and VASP's mean charges of an element differed by 0.01 e in the median, and by about 0.3 e at most, in perchlorates, where our DFT code's match a calculation with all the electrons."}, "notes": ["A Bader charge is not an oxidation state: in a salt it's usually smaller, and in an alloy it also counts how the atoms share the space.", "Our own script averages the atoms' charges, and gives any maximum of the density on a bond between two like atoms of a non-metal or metalloid to those atoms.", "The values leave out spin–orbit coupling.", "The remaining notes are on the crystal's structure and ground state.", "r²SCAN binds trivalent Yb too weakly, by about 0.6 eV for each Yb atom beyond its usual error, and divalent YbCl₂ by 0.4, in our tests against measurement.", "r²SCAN puts ytterbium's filled 4f states too high, so the real gap may be much wider than r²SCAN's.", "With spin–orbit coupling a gap in r²SCAN is usually too narrow, so it needn't be nearer the real one than the gap without."], "values": {"mean_charges_e": {"Li": 0.89, "Yb": 1.66, "B": 2.38, "O": -1.64}, "mean_basin_volumes_Å3": {"Li": 2.9, "Yb": 14.8, "B": 1.6, "O": 14.9}}, "structure": {"cell": {"a": 6.404, "b": 6.371, "c": 7.682, "beta": 125.02}, "sites": [["Li", "4e", 0.095, 0.099, 0.1924], ["Yb", "4e", 0.3359, 0.6156, 0.1265], ["B", "4e", 0.2498, 0.1208, 0.9278], ["O", "4e", 0.0742, 0.0876, 0.7115], ["O", "4e", 0.2622, 0.5188, 0.5709], ["O", "4e", 0.4041, 0.2046, 0.4994]], "relaxed_in": "r²SCAN", "starting_structure": "a guess, made by putting other elements into another crystal's structure, and relaxing or resizing it with learned potentials"}, "ground_state": {"method": "r²SCAN", "program": "our DFT code", "energy_above_hull_meV_per_atom": 37, "magnetic_order": "none"}, "notes_on_the_results": {"notes": ["The remaining notes are on the crystal's structure and ground state.", "Spin–orbit coupling takes the ground state's density of states at the Fermi level from 0.00 to 0.93 per eV per atom."]}, "run_times": {"this_property": ["Our DFT code, r²SCAN single point with Bader charges (24 atoms, 144 k-points): 38 s on 16 vCPUs (Intel Xeon)."]}}